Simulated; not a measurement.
{"formula": "SrYF5", "space_group": "C2/c", "property": "point defect", "of": {"defect": "O on F's site", "site": ["F", "4e", 0, 0.8757, 0.25]}, "method": {"name": "r²SCAN supercell at one k-point, searched from several starting structures in PBEsol, relaxed in VASP, given its energies by single points in our DFT code, corrected for its size, and set against HSE06's band edges", "program": "VASP 6.6.1 for the supercells' structures, with our DFT code for their energies, our DFT code for the band edges and the permittivity, and pydefect 0.10.1 for the correction", "known_error": "Twenty-four acceptors' levels were 0.26 eV from measured ones on average, and mostly too deep; formation energies were 0.5 eV off for Schottky and Frenkel pairs, nearly all in halides, and a like calculation of neutral oxygen vacancies was 0.8 eV off. All those tests but the oxygen vacancies' had VASP's energies for the supercells, and not our DFT code's. The cells weren't relaxed again in our DFT code, which would usually change the energies only slightly. A capture's relaxation and emission peak are more sensitive to that."}, "notes": ["The remaining notes are on the crystal's structure and ground state.", "The gap of a halide in r²SCAN is typically 25 to 35% too narrow, by our tests."], "structure": {"cell": {"a": 4.289, "b": 15.66, "c": 5.673, "beta": 93.2}, "sites": [["Sr", "4e", 0, 0.1766, 0.25], ["Y", "4e", 0, 0.4239, 0.25], ["F", "4e", 0, 0.8757, 0.25], ["F", "8f", 0.0081, 0.3106, 0.0007], ["F", "8f", 0.2354, 0.4617, 0.6028]], "relaxed_in": "r²SCAN", "starting_structure": "a calculated one, made by putting other elements into a structure from the Materials Project or the Crystallography Open Database and relaxing it with the learned potential PET-OMat"}, "values": {"host_band_gap_eV": 9.48, "stable_charges": [3, 2, 1, 0, -1], "transition_levels": [{"charges": "+3/+2", "above_valence_band_eV": 0.8, "below_conduction_band_eV": 8.69}, {"charges": "+2/+1", "above_valence_band_eV": 0.89, "below_conduction_band_eV": 8.6}, {"charges": "+1/0", "above_valence_band_eV": 2.0, "below_conduction_band_eV": 7.49}, {"charges": "0/-1", "above_valence_band_eV": 3.98, "below_conduction_band_eV": 5.5}], "formation_energy_with_fermi_level_at_valence_band_top_eV": {"+3": null, "+2": -0.95, "+1": null, "0": 1.93, "-1": 5.91}, "formation_energy_with_fermi_level_in_mid_gap_eV": 1.17, "growth_for_these_energies": {"favours_the_defect": "most", "chemical_potentials_from_elements_at_0_K_eV": {"O": -1.1, "F": -3.18}, "in_equilibrium_with": ["the phases into which the crystal would decompose, in its place", "O₂ gas at 1000 K and 1 bar", "solid YF₃ from the Materials Project", "solid Y₃O₂F₅ (structure by analogy)"]}, "unpaired_electrons": {"+3": null, "+2": 1, "+1": null, "0": 1, "-1": 0}, "capture_of_a_carrier": {"charge_before": 0, "captures": "electron", "zero_phonon_line_eV": 5.5, "relaxation_energy_eV": 2.06, "mean_phonon_energy_meV": 37, "huang_rhys_factor": null, "classical_barrier_to_nonradiative_capture_eV": null, "emission_peak_if_radiative_eV": 3.44, "emission_width_at_300_K_eV": 0.83}}, "ground_state": {"method": "r²SCAN", "program": "our DFT code", "energy_above_hull_meV_per_atom": 16, "magnetic_order": "none"}, "notes_on_the_results": {"notes": ["Charges from +3 to −1 were calculated, in a supercell of 56 atoms whose images lie 9.8 Å apart. There, at one mean-value k-point, away from Γ, VASP relaxed 22 defect structures with PBEsol, and then, with r²SCAN, the best at each charge that the defect held. A relaxation stops, often at its first step in the second functional, once it is predicted to gain under 4 meV more in the first or 8 meV in the second, and that gain is counted. One that runs out of steps may have up to 50 meV left. The size correction (after Kumagai and Oba) uses a static permittivity of 8 to 32 by axis. Of three sites it is on the one that is lowest at a charge of −1, by 0.08 and 0.11 eV in PBEsol. Its other charges were started only there, and on another site its levels may differ.", "Aligned by the mean electrostatic potential, HSE06's valence-band top lies 1.06 eV below r²SCAN's, and its conduction-band bottom 0.38 eV above r²SCAN's, whose gap is 8.04 eV with the supercell's settings. Unless it is said below, a deep level stays put while those edges move, so its depth changes by that edge's shift.", "The formation energies and levels are from single points in our DFT code with r²SCAN, at the same k-point, on the structures that VASP relaxed: the perfect cell's and the defect's at charges of +3, +2, +1, 0 and −1. The elements' energies are our DFT code's too, as the chemical potentials are. The structures, the spins, the orbitals that decide which states count and the relaxation that follows a capture are VASP's. So are r²SCAN's own gap and band edges above, and the energy by which the perfect crystal traps a carrier, which therefore compares only roughly with the energies here.", "At a charge of −1, it has 2 Y at 2.14 Å and 4 F at 2.76 to 2.80 Å, where F had 2 Y at 2.27 Å and 4 F at 2.68 to 2.71 Å. At a charge of 0, with one unpaired electron and 90% of the atoms' spin on one O, it has 2 Y at 2.32 Å, 5 F at 2.53 to 2.87 Å and 1 Sr at 2.71 Å, where F had 2 Y at 2.27 Å and 5 F at 2.68 to 2.89 Å. At a charge of +1, with two unpaired electrons and 79% of the atoms' spin on one O, it has 6 F at 2.38 to 2.73 Å and 2 Y at 2.41 Å, where F had 2 Y at 2.27 Å and 4 F at 2.68 to 2.71 Å, and lies 0.4 Å off the site. At a charge of +2, with one unpaired electron and 60% of the atoms' spin on one O, it has 3 F at 1.52 to 2.39 Å, where F had 2 Y at 2.27 Å and 4 F at 2.68 to 2.71 Å (of which 2 Y are now 2.53 to 2.96 Å away and 2 F are now 3.29 to 4.14 Å away), and lies 1.9 Å off the site, and one F atom has moved 2.0 Å towards the defect's site. At a charge of +3, it has 3 F at 1.46 to 2.09 Å, where F had 2 Y at 2.27 Å and 4 F at 2.68 to 2.71 Å (of which 2 Y are now 2.48 to 3.04 Å away and 2 F are now 3.20 to 3.86 Å away), and lies 1.7 Å off the site, and one F atom has moved 2.1 Å towards the defect's site.", "These energies put the crystal 16 meV per atom above its competing phases of other formulas, which is within the functional's error, so it is taken as level with them, which narrows the chemical potentials' range or fixes them.", "At a charge of 0 the defect can capture an electron from the conduction-band bottom, which frees 5.50 eV. The atoms then move, by 4.3 amu^½ Å in mass-weighted distance, and give 2.06 eV to phonons, so the emission peaks at 3.44 eV. Of that relaxation, 0.76 eV is the correction for the cell's size, mostly for the ions' polarisation beyond it. The motion and its forces are only those within the cell. By the forces that set off that motion, the phonons' mean energy is 37 meV. That makes the band 0.65 eV wide at half its height in the cold, and 0.83 eV at 300 K. The classical barrier to capture and the Huang–Rhys factor are too sensitive to the small forces that were left on the initial structure to be given. Any error in HSE06's gap passes into these energies. Stiff modes rule the phonons' mean energy, so a Huang–Rhys factor made from it would be a lower bound. The electron is taken from its band's edge, though by this method it first traps itself in this crystal, by 1.15 eV, which would lower the zero-phonon line by as much. In our tests in GaN, this method's emission peaks were 0.15 to 0.9 eV too low.", "F₂ and O₂ are taken as no richer than at 1000 K and 1 bar, and all else is at 0 K. With the Fermi level near enough to the valence-band top, or less than 3.57 eV below the conduction-band bottom, its energy is below zero, so it would form until it had pushed the Fermi level back.", "The size correction reaches 1.5 eV, so the energy at a charge of +3 is less sure. The level (+3/+2) lies inside r²SCAN's own valence band, and would leave the gap if it moved with that edge to HSE06's. The level (+2/+1) lies inside r²SCAN's own valence band, and would leave the gap if it moved with that edge to HSE06's. By this method, the last hole at a charge of +3, +2 and +1 is bound hardly more deeply, if at all, than one that traps itself in the perfect crystal, which gains 1.85 eV with its self-interaction avoided. So it may belong or pass to the host, and those charges may not be stable. The charge +2 is stable by only 0.04 eV, which is within this method's error, so it may not be stable at all. Each charge's spin was chosen at a k-point that splits degenerate levels, and in PBEsol unless another came close there, so a higher one may be the true one. Only the nearest neighbours are listed, so longer bonds may be left out. HSE06 often makes so wide a gap too narrow, by a few tenths of an eV or, in the widest, by over 2 eV, so levels may lie further from one edge or both than is given, and one just inside the true gap may be missed. The edges' error also passes into the formation energies of charged states, and of those with a shallow or localised carrier.", "With two or more holes, this defect may have a lower structure than the search found, since the atoms around it can then bond or move in more ways than were tried. So the values that this is likeliest to change aren't given, and the others are for the structures that were found."]}, "run_times": {"this_property": ["Our DFT code, r²SCAN single point (14 atoms, 48 k-points): 7 s on 4 vCPUs (AMD EPYC).", "Our DFT code, HSE06 single point with band energies (14 atoms, 36 k-points, bands at 3 k-points): 39 s on 16 vCPUs (AMD EPYC).", "Our DFT code, r²SCAN single point with band energies (14 atoms, 108 k-points, bands at 4 k-points): 11 s on 4 vCPUs (AMD EPYC).", "Our DFT code, r²SCAN DFPT Γ-point phonons, permittivity and Born charges with their ground state (14 atoms, 48 k-points, further k-points of its own for the field's response): 29 s on 16 vCPUs (AMD EPYC).", "pydefect, finite-size charge corrections, 26 runs: 2 to 3 s each on 4 vCPUs, summing to 57 s.", "Our DFT code, r²SCAN single point, 6 runs (56 atoms, 1 k-point): from 7 s to 1.8 min (spin-polarised) on 4 vCPUs (Intel Xeon), summing to 3.7 min.", "Its runs, timed or not, include those on the perfect crystal, and any on an element, but not those behind its hull of competing phases."]}}